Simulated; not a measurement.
{"formula": "InVO4", "space_group": "Cmcm", "property": "point defect", "of": {"defect": "Ni on In's site"}, "method": {"name": "HSE06 supercell at one k-point, with the atoms held where r²SCAN left them after a search in PBEsol, and corrected for its size", "program": "VASP 6.6.1, with our DFT code for the band gap and the permittivities, and pydefect 0.10.1 for the correction", "known_error": "Twelve levels of V to Ni in five semiconductors, none an oxide or halide, lay 0.2 eV too near the valence band on average and up to 0.75."}, "notes": ["Charges from +1 to −3 were calculated, in a supercell of 72 atoms whose images lie 9.6 Å apart. There, at one mean-value k-point, away from Γ, VASP relaxed 21 defect structures with PBEsol, and then, with r²SCAN, the best at each charge that the defect held. A relaxation stops, often at its first step in the second functional, once it is predicted to gain under 4 meV more in the first or 8 meV in the second, and that gain is counted. One that runs out of steps may have up to 50 meV left. The size correction (after Kumagai and Oba) uses a static permittivity of 7.9 to 10.8 by axis.", "Where Ni has a partly filled d or f shell, its levels are less sure, since its structures and spins are r²SCAN's, and a hybrid too can misplace such a shell.", "Only the nearest neighbours are listed, so longer bonds may be left out.", "In such a compound of V, HSE06's gap may be too wide as well as too narrow, and the levels' depths err with it.", "The remaining notes are on the crystal's structure and ground state.", "In our tests on thirteen oxides of pentavalent V, the gap in r²SCAN was from 13% narrower than the measured one to 30% wider, and more often wider."], "values": {"host_band_gap_eV": 4.71, "stable_charges": [1, 0, -1], "transition_levels": [{"charges": "+1/0", "above_valence_band_eV": 0.68, "below_conduction_band_eV": 4.03}, {"charges": "0/-1", "above_valence_band_eV": 1.32, "below_conduction_band_eV": 3.4}]}, "structure": {"cell": {"a": 5.745, "b": 8.523, "c": 6.645}, "sites": [["In", "4a", 0, 0, 0], ["V", "4c", 0, 0.3599, 0.25], ["O", "8f", 0, 0.248, 0.0458], ["O", "8g", 0.2431, 0.9752, 0.25]], "relaxed_in": "r²SCAN", "starting_structure": "a measured one from the Crystallography Open Database"}, "ground_state": {"method": "r²SCAN", "program": "our DFT code", "energy_above_hull_meV_per_atom": 0, "magnetic_order": "none"}, "notes_on_the_results": {"notes": ["VASP then ran HSE06 on three of the defect's structures and on the perfect cell, with the atoms held. Those are the states that were stable in r²SCAN or might become so, and the hybrid hasn't tested any other charge. The valence-band top is the perfect cell's highest level, moved by r²SCAN's step from its k-point to the true top, and the gap of 4.7 eV is HSE06's by our DFT code.", "As the Fermi level rises through the gap, the defect's charge goes from +1 to 0, then −1. (+1/0) lies 0.68 eV above the valence-band top and 4.03 eV below the conduction-band bottom. (0/−1) lies 1.32 eV above the valence-band top and 3.40 eV below the conduction-band bottom.", "Counting from the valence-band top, the study from r²SCAN's energies, in the same gap, has (+1/0) at 1.24 eV; (0/−1) at 1.81 eV.", "At a charge of −1, with two unpaired electrons and 87% of the atoms' spin on one Ni, it has 6 O at 1.98 to 2.09 Å, where In had 6 O at 2.14 to 2.18 Å. At a charge of 0, with one unpaired electron and 76% of the atoms' spin on one Ni, it has 6 O at 1.85 to 2.10 Å, where In had 6 O at 2.14 to 2.18 Å. At a charge of +1, it has 6 O at 1.86 to 1.92 Å, where In had 6 O at 2.14 to 2.18 Å."]}, "run_times": {"this_property": ["Our DFT code, r²SCAN single point (12 atoms, 60 k-points): 9 s on 4 vCPUs (Intel Xeon Platinum 8375C).", "Our DFT code, HSE06 single point with band energies (12 atoms, 45 k-points, bands at 1 k-point): 47 s on 16 vCPUs (Intel Xeon).", "Our DFT code, r²SCAN single point with band energies (12 atoms, 180 k-points, bands at 4 k-points): 18 s on 4 vCPUs (Intel Xeon).", "Our DFT code, r²SCAN DFPT Γ-point phonons, permittivity and Born charges with their ground state (12 atoms, 60 k-points, further k-points of its own for the field's response): 28 s on 16 vCPUs (AMD EPYC).", "pydefect, finite-size charge corrections, 25 runs: 2 to 4 s each on 4 vCPUs (AMD EPYC), summing to 67 s.", "Its runs, timed or not, include those on the perfect crystal, and the semilocal search for the defect's structures."]}}